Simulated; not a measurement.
{"film": "amorphous InGaZnO₄ of low density (5.24 g/cm³)", "defect": "an oxygen vacancy", "method": "Plane-wave PAW DFT in VASP 6.6.1, with the potentials In_d, Ga_d_GW, Zn, O and H, at 450 eV, in a periodic amorphous cell of about 72 metal atoms, made self-consistent at the one k-point (¼, ¼, ¼). Each run begins with a rough one in PBEsol, which in a charged cell gives a BRMIX warning, as it starts from neutral atoms. Every run is a single point at a structure that r²SCAN relaxed in our DFT code, in a cell that a learned potential had quenched. A defect's structure is a minimum from a search about one site. It needn't be the lowest there, nor its charge the stable one. The cell has one defect for about 100 O, and a uniform background cancels any charge. Its O are matched to the perfect film's by the least movement, which also names any vacant site, and a distance from the defect is from the nearest of that site and its H. r²SCAN and LAK are meta-GGAs, and HSE06 is a screened hybrid. A shift is a core electron's binding energy, as XPS sees it, less its element's mean in the perfect cell. An initial-state shift has no hole, and is that of the depth of r²SCAN's 1s level, for the metals too. A shift with the hole comes from the cost in total energy of taking an electron from one atom's O 1s, In 3d, Ga 2p or Zn 2p shell and out of the cell, while the valence electrons relax, without spin, and the atoms and the other core electrons are held. That cost less the 1s level's depth is set against its mean over eight O, or two atoms of that metal, drawn at random from the perfect cell, and the difference is added to the initial-state shift. A defect's cell is aligned with the perfect one on the levels of the half of the atoms that lie furthest from the defect. The atoms described are any hydroxyl's O, the nearest metal to any H on metal and, where electrons are trapped, the nearby metal or pair of metals whose spheres gain most s electrons in r²SCAN. Beside an H, those must also match the metals that hold the electrons in our DFT code. If that leaves no O or no metal, the most changed one is added, which is that within 4 Å whose 1s level the defect moves most, up or down. In, Ga and Zn count as bonded to O within 2.65, 2.35 and 2.5 Å, and to H within 2.45, 2.2 and 2.25, and H to O within 1.3.", "film's_making": "The film is modelled by 8 cubic, periodic and stoichiometric cells of 168 atoms, with no surface and no hydrogen of their own. A learned potential cooled each from a melt, at 10 K/ps from 1,900 to 700 K, in a swollen box that it then released, which left it less dense, with wider voids. r²SCAN relaxed the cells to zero pressure, though a cube keeps a shear stress of about 1 GPa, and aged them: it put a vacancy (neutral, and +2) or a proton at each O, or a hydride beside each metal atom, relaxed, undid that and relaxed again, and kept any form that was over 0.04 eV lower with no O–O or metal–metal bond. A wider search can still find lower ones. A sputtered or ALD film isn't made so, and its structure may differ.", "known_errors": "An initial-state shift can have the wrong sign beside a defect: in our first 450 or so defects, r²SCAN's hole added 0.4 to 1.0 eV at a hydroxyl, and took 0.3 to 1.0 eV from a metal with trapped electrons, 0.2 ± 0.1 from a hydride's metal and 0.1 ± 0.2 from an O beside a vacancy. Beside a charged defect that was alone, with no free carriers, the shifts would be roughly 0.2 eV higher for each positive charge and lower for each negative one, which can be 100% of them, and that isn't added. The few drawn atoms leave the zero of the shifts with a hole unsure by about 0.04 eV, or 8% of a shift of 0.5 eV. In five defects' cells, a cutoff of 600 eV or four k-points moved r²SCAN's shifts by at most 0.01 eV, or 2% of their mean size. Between gases, such shifts were within about 5% of those of PySCF with all electrons, though each metal had only two or three gases. No larger cell was tried, and no second code has repeated a film.", "lab_check": "Against hydroxyls' measured O 1s shifts in eight crystalline hydroxides and oxyhydroxides, r²SCAN's were 14% (0.16 eV) off on average, mostly too small, which passes our bar of 25%. LAK's and HSE06's were 12% off. In amorphous InGaZnO₄, ZnGa₂O₄ and ZnAl₂O₄, seven separations of O 1s from a metal's line, less the same in that metal's own oxide, were 92% (0.23 eV) off in r²SCAN, which misses that bar, though the sources themselves scatter by 0.1 to 0.3 eV. The shifts of metal–metal bonds in GaSe and InSe had the right sign and were 33% too small, but are too few for a test. No shift at a vacancy or a hydride was checked.", "series": "XPS shifts: oxygen vacancies in amorphous InGaZnO₄ of low density (5.24 g/cm³)", "cell": {"name": "cell 6, site 162", "atoms_with_no_defect": "In24 Ga24 Zn24 O96", "side_Å": 13.49, "film's_density_g/cm³": 5.24}, "charge": "+2", "metals_about_the_vacant_site_in_the_perfect_film": "InZn2", "atoms_within_4_Å_of_the_defect_or_described_below,_by_their_numbers_in_this_cell,_xyz_in_Å": "the vacant site: 0.00 0.00 0.00; Zn 53: -0.63 -1.84 -1.05; In 1: -1.34 1.65 -1.03; O 150: 0.64 2.11 -0.91; O 101: -0.24 -2.26 0.96; O 157: -1.18 -0.59 -2.38; Zn 57: 2.94 0.21 0.28; O 117: 1.33 -2.35 -1.26; Ga 37: 1.55 -2.60 0.61; Ga 33: 1.21 2.82 0.72; O 89: 2.71 -1.38 1.29; O 144: 2.65 1.81 1.21; O 75: -3.21 0.67 -1.10; O 122: -0.19 3.13 1.78; O 134: 3.26 -0.06 -1.60; Ga 24: 2.44 -1.42 -2.52; O 137: -1.81 -3.36 -0.96; O 138: -2.55 3.00 0.12; Ga 31: -1.50 -3.59 0.81", "about_this_form": ["A wider search in r²SCAN has since found a lower form at this site and charge."], "atoms": [{"line": "O 1s of atom 150", "is": "the most changed O within 4 Å", "neighbours_(and_how_many_O_each_metal_has)": "Ga at 1.87 Å (4 O), In at 2.03 Å (5 O), In at 2.19 Å (5 O)", "from_the_defect_Å": 2.39, "in_the_perfect_film": "Ga at 1.85 Å (4 O), In at 2.02 Å (5 O), In at 2.08 Å (5 O)", "moved_from_there_Å": 0.41, "initial-state_shift_in_r²SCAN_eV": 0.9, "of_which_the_change_from_the_perfect_film_eV": 1.02, "shift_with_the_hole_eV": {"r²SCAN": 0.76, "LAK": 0.79, "HSE06": 0.83}}, {"line": "Zn 2p of atom 57", "is": "the most changed metal within 4 Å", "neighbours": "O at 1.87, 1.90 and 1.92 Å; nearest metal Ga at 3.15 Å", "from_the_defect_Å": 2.96, "in_the_perfect_film": "O at 1.96, 1.98, 1.99 and 2.12 Å; nearest metal Ga at 2.94 Å", "moved_from_there_Å": 0.98, "initial-state_shift_in_r²SCAN_eV": 1.18, "of_which_the_change_from_the_perfect_film_eV": 1.38, "shift_with_the_hole_eV": {"r²SCAN": 1.24, "LAK": 1.18, "HSE06": 1.32}}], "other_atoms_within_4_Å": {"columns": "the atom (and its neighbours), its distance from the defect in Å, its initial-state shift in r²SCAN, and the change in that from the perfect film, in eV", "rows": ["Zn 53 (4 O) 2.21 0.78 0.72", "In 1 (5 O) 2.36 1.00 0.86", "O 101 (Ga2Zn) 2.46 0.62 0.60", "O 157 (In2GaZn, was InGaZn) 2.72 0.92 0.98", "O 117 (InGa2Zn) 2.98 1.07 0.20", "Ga 37 (4 O) 3.09 0.60 0.50", "Ga 33 (4 O) 3.15 0.14 0.49", "O 89 (GaZn2) 3.31 0.80 0.75", "O 144 (Ga2Zn) 3.43 0.57 0.61", "O 75 (In4) 3.46 0.72 0.39", "O 122 (InGaZn) 3.60 0.04 0.17", "O 134 (Ga2Zn) 3.63 1.10 0.66", "Ga 24 (4 O) 3.79 0.59 0.17", "O 137 (InGaZn) 3.94 -0.11 -0.17", "O 138 (In3) 3.94 -0.34 0.15", "Ga 31 (4 O) 3.98 0.44 0.28"]}, "initial-state_shifts_in_r²SCAN_of_the_cell's_95_O": {"mean_change_from_the_perfect_film_of_the_11_within_4_Å_eV": 0.49, "greatest_eV": {"here": 1.1, "at_the_same_sites_in_the_perfect_film": 1.04}, "number_over_+0.8_eV": {"here": 10, "at_the_same_sites_in_the_perfect_film": 4}}, "rough_addition_to_the_shifts_beside_the_defect_if_it_were_alone,_with_no_background_or_free_carriers,_as_a_point_charge_in_the_film's_calculated_static_permittivity_eV": 0.5, "mean_seconds_for_one_hole_on_16_vCPUs,_with_the_last_two_starting_from_r²SCAN's_orbitals": {"the start in PBEsol": 277, "r²SCAN": 496, "LAK": 590, "HSE06": 2716}, "run_times": ["r²SCAN ground state, with core levels and field gradients, in VASP, 2 runs (167 to 168 atoms): 694 to 827 s each on 16 vCPUs (AMD EPYC).", "single points with a core hole in r²SCAN, then LAK, then HSE06, in VASP, 2 runs (167 atoms): 3,567 to 4,594 s each on 16 vCPUs (AMD EPYC, Intel Xeon).", "LAK ground state, with core levels and field gradients, in VASP (167 atoms): 710 s on 16 vCPUs (Intel Xeon).", "HSE06 ground state, with core levels and field gradients, in VASP (167 atoms): 3,112 s on 16 vCPUs (Intel Xeon)."]}